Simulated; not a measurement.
{"formula": "Ta2Ru3Sn2", "space_group": "R3m", "property": "Bader charges", "method": {"name": "r²SCAN, with Bader's analysis of the density", "program": "our DFT code", "known_error": "In our tests on over 100 crystals, our DFT code's and VASP's mean charges of an element differed by 0.01 e in the median, and by about 0.3 e at most, in perchlorates, where our DFT code's match a calculation with all the electrons."}, "notes": ["Sites are numbered by element in the order of the structure's list, and are given only where an element's atoms differ by 0.05 e or more.", "A Bader charge is not an oxidation state: in a salt it's usually smaller, and in an alloy it also counts how the atoms share the space.", "Our own script averages the atoms' charges, and gives any maximum of the density on a bond between two like atoms of a non-metal or metalloid to those atoms.", "The values leave out spin–orbit coupling.", "The remaining notes are on the crystal's structure and ground state.", "In an intermetallic compound, boride, carbide or silicide of a transition metal, the gap in r²SCAN can be too wide as well as too narrow."], "structure": {"cell": {"a": 4.431, "c": 21.524}, "sites": [["Ta", "3a", 0, 0, 0], ["Ta", "3a", 0, 0, 0.4939], ["Ru", "3a", 0, 0, 0.1239], ["Ru", "3a", 0, 0, 0.6198], ["Ru", "3a", 0, 0, 0.8724], ["Sn", "3a", 0, 0, 0.254], ["Sn", "3a", 0, 0, 0.743]], "relaxed_in": "r²SCAN", "starting_structure": "a calculated one from the Open Quantum Materials Database"}, "values": {"mean_charges_e": {"Ta": 1.33, "Ru": -1.08, "Sn": 0.29}, "charges_of_unlike_sites_e": {"Ru1": -1.26, "Ru2": -1.2, "Ru3": -0.79, "Sn1": 0.39, "Sn2": 0.2}, "mean_basin_volumes_Å3": {"Ta": 14.8, "Ru": 18.7, "Sn": 18.2}}, "ground_state": {"method": "r²SCAN", "program": "our DFT code", "energy_above_hull_meV_per_atom": 0, "magnetic_order": "none"}, "run_times": {"this_property": ["Our DFT code, r²SCAN single point with Bader charges (7 atoms, 338 k-points): 27 s on 4 vCPUs (AMD EPYC)."]}}